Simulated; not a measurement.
{"formula": "Ba3MnHf2O9", "space_group": "P-3m1", "property": "refractive index and optical absorption", "method": {"name": "r²SCAN+U by independent particles, moved to HSE06's gap, without excitons, local fields, phonons or spin–orbit coupling", "program": "dft", "known_error": "We have no test on magnets, and in our tests on 54 other crystals with direct gaps over 1.2 eV, it missed the refractive index measured below the gap by 3% on average."}, "notes": ["In a magnet one shift for all transitions is crude, and those within an ion's own shell, which colour many such crystals, are missing.", "The onsets share the error of HSE06's gap. In our tests on 44 magnetic insulators of 3d metals, HSE06 missed the measured gap, mostly an edge of absorption, by 0.7 eV on average, and was usually too wide.", "The remaining notes are on the crystal's structure and ground state.", "In our tests on oxides, the gap in r²SCAN with a U missed measured ones by 0.5 eV on average, and was about as often too wide as too narrow.", "r²SCAN+U can choose the wrong magnetic order, or give one to a crystal that really has none."], "caution": "Some of these results are doubtful; see the notes after them.", "values": {"refractive_index_at_long_wavelengths": 2.17, "electronic_permittivity": 4.69, "refractive_index_at_589_nm": 2.24, "birefringence_at_long_wavelengths": 0.001, "birefringence_at_589_nm": 0.002, "abbe_number": 21, "onset_of_direct_absorption_at_1_per_μm_eV": 3.75, "onset_above_band_gap_eV": 0.18, "onset_of_direct_absorption_at_10_per_μm_eV": 3.89, "direct_absorption_at_589_nm_per_μm": 0, "efficiency_of_an_ideal_solar_cell_0.5_μm_thick_by_direct_absorption_percent": 0.4}, "structure": {"cell": {"a": 5.765, "c": 7.068}, "sites": [["Ba", "1a", 0, 0, 0], ["Ba", "2d", "1/3", "2/3", 0.3369], ["Mn", "1b", 0, 0, 0.5], ["Hf", "2d", "1/3", "2/3", 0.8252], ["O", "3e", 0.5, 0, 0], ["O", "6i", 0.1597, 0.8403, 0.6581]], "relaxed_in": "r²SCAN+U (U = 1.7 eV on Mn)", "starting_structure": "a calculated one from the Alexandria database"}, "ground_state": {"method": "r²SCAN+U", "program": "dft", "energy_above_hull_meV_per_atom": 33, "magnetic_order": "antiferromagnetic"}, "notes_on_the_results": {"notes": ["Every transition is moved up by 1.14 eV, which makes the least direct gap 3.59 eV, as in HSE06. The band gap in HSE06 is 3.56 eV, and without phonons nothing is absorbed between the two.", "The transition across r²SCAN+U's least direct gap is forbidden or nearly so: its Kane energy 2|p|²/m is under 0.01 eV. The first transition at that point whose mean Kane energy is 1 eV or more lies 2.13 eV higher.", "The polarisations' onsets lie close together: their spread, from where one reaches 1 per μm to where all do, is 0.04 eV.", "Up to 11 eV, the mean ε₂, smoothed by 0.1 eV, has peaks of 3.0 at 4.4 eV, 4.1 at 6.0 eV, 6.2 at 8.0 eV and 4.3 at 10.1 eV.", "The order of its spins splits polarisations that the given structure makes alike, so the spread of the onsets is unsure, and the birefringence may owe something to that order."]}, "run_times": {"this_property": ["HSE06 single point with band energies (30 atoms, 18 k-points, bands at 8 k-points, spin-polarised): 95 s on 16 vCPUs (AMD EPYC).", "r²SCAN+U single point with independent-particle optics (30 atoms, 144 k-points, 299 bands, k·p interpolation between the k-points, spin-polarised): 5.7 min on 16 vCPUs (AMD EPYC).", "r²SCAN+U single point with independent-particle optics (30 atoms, 144 k-points, 1 k-point for the optics, 103 empty bands, spin-polarised): 2.9 min on 16 vCPUs (Intel Xeon).", "Together these used 2.7 vCPU-hours."]}}